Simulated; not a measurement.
{"formula": "Be3Mn4Si3O12S", "space_group": "P-43n", "property": "infrared spectrum", "method": {"name": "r²SCAN+U (U = 1.7 eV on Mn), from the harmonic vibrations at Γ and the Born charges, with those charges from Berry phases, and with the electronic permittivity in HSE06", "program": "dft", "known_error": "In our tests of r²SCAN on 200 measured infrared and Raman lines of 41 crystals, half of the frequencies were within 1.6% and nine in ten within 7%, soft ones worst, but no intensity was compared with a measurement; none of those tests was on a magnet."}, "notes": ["In our tests HSE06's electronic permittivity was 5% below the measured one in MnO, and 7 to 25% below PBEsol+U's in four oxides.", "By symmetry, the optical modes are 4A1 + 10E, seen in Raman spectra alone; 18T2, seen in both Raman and infrared spectra; and 6A2 + 17T1, seen in neither.", "Only a few kinds of bond are examined in naming a mode's motion, so it may also stretch others.", "The magnetic order has less symmetry than the atoms, and the modes are averaged over its domains, so any splitting that it causes is left out.", "The lines are at their harmonic, transverse frequencies. Stability away from Γ wasn't calculated. Intensities are areas, averaged over directions and for a mole of the formula as it's written. A relative one has the largest as 100, and is null where symmetry forbids the line. Only the main shares of the kinetic energy are given.", "The remaining notes are on the crystal's structure and ground state.", "In our tests on oxides, the gap in r²SCAN with a U missed measured ones by 0.5 eV on average, and was about as often too wide as too narrow.", "r²SCAN+U can choose the wrong magnetic order, or give one to a crystal that really has none."], "structure": {"cell": {"a": 8.296}, "sites": [["Be", "6c", 0.25, 0.5, 0], ["Mn", "8e", 0.171, 0.171, 0.171], ["Si", "6d", 0.25, 0, 0.5], ["O", "24i", 0.0828, 0.3589, 0.6414], ["S", "2a", 0, 0, 0]], "relaxed_in": "r²SCAN+U (U = 1.7 eV on Mn)", "starting_structure": "a calculated one from the Materials Project"}, "values": {"infrared_active_lines": 18, "strongest_line_cm-1": 913, "its_intensity_km_per_mol": 4580, "total_intensity_km_per_mol": 15982, "highest_polar_longitudinal_frequency_cm-1": 1025, "lines": [{"frequency_cm-1": 94, "symmetry": "T1", "relative_intensity": null, "raman_active": false, "kinetic_energy": "Mn 67%, S 19%"}, {"frequency_cm-1": 117, "symmetry": "T1", "relative_intensity": null, "raman_active": false, "kinetic_energy": "Mn 62%, O 26%"}, {"frequency_cm-1": 131, "symmetry": "T2", "relative_intensity": 2, "raman_active": true, "kinetic_energy": "Mn 66%, O 20%"}, {"frequency_cm-1": 132, "symmetry": "T1", "relative_intensity": null, "raman_active": false, "kinetic_energy": "Mn 68%, O 25%"}, {"frequency_cm-1": 139, "symmetry": "T2", "relative_intensity": 2, "raman_active": true, "kinetic_energy": "O 46%, Mn 31%, Si 19%"}, {"frequency_cm-1": 155, "symmetry": "T2", "relative_intensity": 5, "raman_active": true, "kinetic_energy": "O 50%, Mn 33%"}, {"frequency_cm-1": 160, "symmetry": "T2", "relative_intensity": 0, "raman_active": true, "kinetic_energy": "Mn 51%, O 38%"}, {"frequency_cm-1": 160, "symmetry": "E", "relative_intensity": null, "raman_active": true, "kinetic_energy": "Mn 55%, O 33%"}, {"frequency_cm-1": 178, "symmetry": "E", "relative_intensity": null, "raman_active": true, "kinetic_energy": "Mn 96%"}, {"frequency_cm-1": 195, "symmetry": "A1", "relative_intensity": null, "raman_active": true, "kinetic_energy": "Mn 86%"}, {"frequency_cm-1": 211, "symmetry": "T1", "relative_intensity": null, "raman_active": false, "kinetic_energy": "O 77%, Mn 20%"}, {"frequency_cm-1": 216, "symmetry": "T1", "relative_intensity": null, "raman_active": false, "kinetic_energy": "O 73%, Mn 16%"}, {"frequency_cm-1": 219, "symmetry": "A2", "relative_intensity": null, "raman_active": false, "kinetic_energy": "Mn 80%"}, {"frequency_cm-1": 238, "symmetry": "T2", "relative_intensity": 5, "raman_active": true, "kinetic_energy": "O 64%, Mn 22%"}, {"frequency_cm-1": 249, "symmetry": "E", "relative_intensity": null, "raman_active": true, "kinetic_energy": "O 48%, Mn 36%, Si 15%"}, {"frequency_cm-1": 251, "symmetry": "A2", "relative_intensity": null, "raman_active": false, "kinetic_energy": "Si 40%, O 37%"}, {"frequency_cm-1": 272, "symmetry": "T1", "relative_intensity": null, "raman_active": false, "kinetic_energy": "O 80%"}, {"frequency_cm-1": 280, "symmetry": "T2", "relative_intensity": 13, "raman_active": true, "kinetic_energy": "S 71%, Mn 23%"}, {"frequency_cm-1": 282, "symmetry": "T1", "relative_intensity": null, "raman_active": false, "kinetic_energy": "S 61%, Mn 17%, O 17%"}, {"frequency_cm-1": 308, "symmetry": "E", "relative_intensity": null, "raman_active": true, "kinetic_energy": "O 88%"}, {"frequency_cm-1": 314, "symmetry": "A1", "relative_intensity": null, "raman_active": true, "kinetic_energy": "O 89%"}, {"frequency_cm-1": 332, "symmetry": "T2", "relative_intensity": 1, "raman_active": true, "kinetic_energy": "O 45%, Si 31%"}, {"frequency_cm-1": 340, "symmetry": "T1", "relative_intensity": null, "raman_active": false, "kinetic_energy": "O 53%, Si 26%, Mn 16%"}, {"frequency_cm-1": 361, "symmetry": "T2", "relative_intensity": 1, "raman_active": true, "kinetic_energy": "O 73%"}, {"frequency_cm-1": 367, "symmetry": "T1", "relative_intensity": null, "raman_active": false, "kinetic_energy": "O 57%, Si 22%"}, {"frequency_cm-1": 387, "symmetry": "A2", "relative_intensity": null, "raman_active": false, "kinetic_energy": "O 83%"}, {"frequency_cm-1": 420, "symmetry": "T2", "relative_intensity": 3, "raman_active": true, "kinetic_energy": "O 66%, Si 26%"}, {"frequency_cm-1": 444, "symmetry": "E", "relative_intensity": null, "raman_active": true, "kinetic_energy": "O 68%, Si 24%"}, {"frequency_cm-1": 452, "symmetry": "T1", "relative_intensity": null, "raman_active": false, "kinetic_energy": "O 76%"}, {"frequency_cm-1": 512, "symmetry": "T1", "relative_intensity": null, "raman_active": false, "kinetic_energy": "O 62%, Be 21%"}, {"frequency_cm-1": 516, "symmetry": "T2", "relative_intensity": 20, "raman_active": true, "kinetic_energy": "O 69%, Be 18%"}, {"frequency_cm-1": 526, "symmetry": "T2", "relative_intensity": 40, "raman_active": true, "kinetic_energy": "O 70%"}, {"frequency_cm-1": 535, "symmetry": "E", "relative_intensity": null, "raman_active": true, "kinetic_energy": "O 92%"}, {"frequency_cm-1": 561, "symmetry": "T2", "relative_intensity": 0, "raman_active": true, "kinetic_energy": "O 73%"}, {"frequency_cm-1": 578, "symmetry": "A1", "relative_intensity": null, "raman_active": true, "kinetic_energy": "O 97%"}, {"frequency_cm-1": 604, "symmetry": "E", "relative_intensity": null, "raman_active": true, "kinetic_energy": "O 94%"}, {"frequency_cm-1": 607, "symmetry": "T1", "relative_intensity": null, "raman_active": false, "kinetic_energy": "O 74%, Si 17%"}, {"frequency_cm-1": 617, "symmetry": "A2", "relative_intensity": null, "raman_active": false, "kinetic_energy": "O 90%"}, {"frequency_cm-1": 682, "symmetry": "E", "relative_intensity": null, "raman_active": true, "kinetic_energy": "Be 63%, O 30%"}, {"frequency_cm-1": 716, "symmetry": "T2", "relative_intensity": 55, "raman_active": true, "kinetic_energy": "Be 79%", "motion": "stretches Be–O"}, {"frequency_cm-1": 732, "symmetry": "T1", "relative_intensity": null, "raman_active": false, "kinetic_energy": "Be 54%, O 42%"}, {"frequency_cm-1": 752, "symmetry": "A2", "relative_intensity": null, "raman_active": false, "kinetic_energy": "Be 76%, O 21%", "motion": "stretches Be–O"}, {"frequency_cm-1": 752, "symmetry": "T2", "relative_intensity": 17, "raman_active": true, "kinetic_energy": "Be 72%, O 22%", "motion": "stretches Be–O"}, {"frequency_cm-1": 769, "symmetry": "T1", "relative_intensity": null, "raman_active": false, "kinetic_energy": "Be 67%, O 29%", "motion": "stretches Be–O"}, {"frequency_cm-1": 778, "symmetry": "T2", "relative_intensity": 23, "raman_active": true, "kinetic_energy": "Be 67%, O 29%", "motion": "stretches Be–O"}, {"frequency_cm-1": 897, "symmetry": "A1", "relative_intensity": null, "raman_active": true, "kinetic_energy": "O 100%", "motion": "stretches Si–O"}, {"frequency_cm-1": 913, "symmetry": "T2", "relative_intensity": 100, "raman_active": true, "kinetic_energy": "O 64%, Si 35%", "motion": "stretches Si–O"}, {"frequency_cm-1": 920, "symmetry": "A2", "relative_intensity": null, "raman_active": false, "kinetic_energy": "O 56%, Si 43%", "motion": "stretches Si–O"}, {"frequency_cm-1": 921, "symmetry": "T1", "relative_intensity": null, "raman_active": false, "kinetic_energy": "O 73%, Si 18%", "motion": "stretches Si–O"}, {"frequency_cm-1": 924, "symmetry": "T2", "relative_intensity": 36, "raman_active": true, "kinetic_energy": "O 60%, Si 40%", "motion": "stretches Si–O"}, {"frequency_cm-1": 938, "symmetry": "E", "relative_intensity": null, "raman_active": true, "kinetic_energy": "O 79%, Be 20%", "motion": "stretches Be–O and Si–O"}, {"frequency_cm-1": 946, "symmetry": "T2", "relative_intensity": 25, "raman_active": true, "kinetic_energy": "O 59%, Si 41%", "motion": "stretches Si–O"}, {"frequency_cm-1": 958, "symmetry": "T1", "relative_intensity": null, "raman_active": false, "kinetic_energy": "O 67%, Si 21%", "motion": "stretches Si–O"}, {"frequency_cm-1": 981, "symmetry": "E", "relative_intensity": null, "raman_active": true, "kinetic_energy": "O 64%, Si 35%", "motion": "stretches Si–O"}, {"frequency_cm-1": 1017, "symmetry": "T1", "relative_intensity": null, "raman_active": false, "kinetic_energy": "O 60%, Si 37%", "motion": "stretches Si–O"}]}, "ground_state": {"method": "r²SCAN+U", "program": "dft", "energy_above_hull_meV_per_atom": 0, "magnetic_order": "antiferromagnetic"}, "notes_on_the_results": {"notes": ["The Born charges, as means over directions and each element's atoms, are 1.94 for Be, 2.14 for Mn, 3.12 for Si, −1.85 for O and −1.48 for S. A line's dipole needn't follow from the mean Born charges, since their principal values run from −2.37 to −1.20 for O. A flat surface's strongest phonon polariton, at which the permittivity is −1, lies at 996 cm⁻¹."]}, "run_times": {"this_property": ["r²SCAN+U finite-difference Γ-point phonons with their ground state (46 atoms, 3×3×3 k-mesh, spin-polarised): 32 min on 16 vCPUs (AMD EPYC).", "r²SCAN+U single point with Berry-phase polarisation, 37 runs (46 atoms, 3×3×3 k-mesh, spin-polarised): 23 to 49 s each on 16 vCPUs (AMD EPYC), summing to 23 min.", "HSE06 single point (46 atoms, 4 k-points, spin-polarised): 27 s on 16 vCPUs (AMD EPYC).", "HSE06 DFPT permittivity and Born charges with their ground state (46 atoms, 4 k-points, further k-points of its own for the field's response, spin-polarised): 12 min on 32 vCPUs (AMD EPYC).", "Together these used 21 vCPU-hours."]}}